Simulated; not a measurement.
{"material": "amorphous Ti₀.₈Tb₀.₂O₁.₃₈N₀.₃₅ on 4H-SiC", "family": "amorphous insulators on GaN and silicon carbide", "design": {"channel": "4H-SiC", "host": "Ti", "guest": "Tb", "share": 0.2, "nitrogen": 0.2}, "what": "one cell of amorphous Ti₀.₈Tb₀.₂O₁.₃₈N₀.₃₅", "formula": "Tb8Ti32N14O55", "method": "Quenched from the melt with the learned potential PET-MAD, which also gave the vibrations, and relaxed with its cell in r²SCAN (our DFT code). The gap with vibrations is from one snapshot, so its difference from the gap at rest is noisy. A gap is at Γ. It passes over one filled level for every 20 anions, and up to as many empty ones that are spread over fewer than ten atoms. The optical permittivity is from r²SCAN in VASP.", "check_against_measurements": {"summary": "Barriers for holes were compared with 18 photoemission values from three groups, mostly of simple oxides on GaN. A change of insulator within one group's values was 0.63 eV off, against 1.03 eV for predicting no change, but among the metal oxides alone it was hardly better than predicting no change. Barriers for electrons failed the same check (1.6 eV off, no better than no change), and oxynitrides, the interface's own dipole and the other properties are unchecked.", "properties": {"barrier for holes": {"bar": "missed, with an error in a change of 0.63 eV, where 0.5 was allowed and predicting no change gives 1.03", "least_change_taken_as_resolved": "0.65 eV"}}, "failed": {"barrier for electrons": "an error in a change of 1.63 eV, against a bar of 0.50 and 1.60 for predicting no change"}}, "known_limit": "Against 12 measured cases on GaN and SiC, ten of this method's conduction edges were within about 0.8 eV, as often high as low. MgO's was about 3 eV too low, and that of an oxide of Al and Ti 1.5 eV too high. So a change in the barrier for electrons between insulators was no better than predicting none. Where our DFT code holds a lanthanide's 4f shell in the core, it uses pslibrary's PAW files with an added f projector. That projector was set by agreement with VASP, so a repeat in VASP isn't wholly independent.", "caveats": ["The learned potential treated Tb as Y. DFT has Tb with its 4f shell in the core, so the edges leave out any 4f levels.", "By our own rule, a cell is partly crystallised if its cations' strongest Bragg peak is over half a perfect crystal's. Glassy ones have 0.15 to 0.4 of it, and some lie between.", "The hybrid's gaps of these glasses can miss those of real films by about 2 eV either way. Silica's is 9.9 eV against a measured 8.9 (Afanas'ev and Stesmans, 2000), and MgO's barriers on GaN are 2.3 eV for holes and 0.1 for electrons, against a measured 1.2 and 2.8 (Supardan and colleagues, 2019)."], "quench_ps": 13.8, "partly_crystallised": false, "gap_ev": {"r2scan": 2.631, "hse06": 3.624, "dielectric_dependent_pbe0": 3.773, "dielectric_dependent_pbe0_with_vibrations": 3.7}, "cations": {"Tb": {"anions_around": 7.75, "median_bond_angstrom": 2.365}, "Ti": {"anions_around": 5.469, "median_bond_angstrom": 1.947}}, "largest_force_left_ev_angstrom": 0.045, "structure_from_learned_potential": {"lattice_angstrom": [[11.092, 0.0, 0.0], [0.0, 11.092, 0.0], [0.0, 0.0, 11.092]], "sites_fractional": [["Ti", 0.7854, 0.691, 0.168], ["Tb", 0.118, 0.3918, 0.9632], ["Ti", 0.5779, 0.6962, 0.4047], ["O", 0.9985, 0.1771, 0.4856], ["Ti", 0.9449, 0.9658, 0.9013], ["O", 0.152, 0.5805, 0.2775], ["Ti", 0.7554, 0.7496, 0.6865], ["O", 0.9357, 0.0544, 0.7518], ["O", 0.7389, 0.4101, 0.5217], ["N", 0.4216, 0.7102, 0.3529], ["O", 0.9178, 0.3621, 0.8844], ["Ti", 0.0587, 0.1397, 0.1196], ["O", 0.2614, 0.0802, 0.8469], ["N", 0.6406, 0.6697, 0.5707], ["O", 0.3038, 0.8214, 0.824], ["O", 0.0741, 0.5433, 0.075], ["Ti", 0.3384, 0.1568, 0.9843], ["O", 0.3341, 0.9932, 0.0413], ["Tb", 0.0499, 0.8565, 0.2199], ["Ti", 0.0573, 0.6841, 0.9867], ["Tb", 0.7725, 0.1914, 0.0268], ["Ti", 0.1248, 0.0242, 0.5231], ["N", 0.8031, 0.8849, 0.5789], ["O", 0.7365, 0.1477, 0.8352], ["O", 0.8137, 0.9639, 0.0207], ["N", 0.3667, 0.611, 0.7164], ["O", 0.7578, 0.5788, 0.7702], ["Ti", 0.4894, 0.9129, 0.0993], ["Ti", 0.755, 0.0297, 0.7277], ["O", 0.2072, 0.2216, 0.0462], ["N", 0.2393, 0.6673, 0.5129], ["Ti", 0.1028, 0.5893, 0.4389], ["N", 0.5594, 0.3192, 0.2914], ["O", 0.2827, 0.497, 0.9297], ["Ti", 0.338, 0.5201, 0.5632], ["O", 0.061, 0.8398, 0.867], ["Ti", 0.8325, 0.2629, 0.5231], ["O", 0.3754, 0.2793, 0.8658], ["Ti", 0.3156, 0.8016, 0.4414], ["O", 0.6697, 0.6211, 0.2824], ["Ti", 0.4064, 0.3775, 0.3454], ["Ti", 0.4355, 0.7598, 0.7389], ["O", 0.3608, 0.2046, 0.3177], ["O", 0.1838, 0.1541, 0.6123], ["O", 0.5572, 0.4696, 0.752], ["N", 0.5894, 0.7368, 0.8225], ["Ti", 0.3878, 0.4531, 0.8215], ["Ti", 0.0224, 0.4705, 0.2234], ["O", 0.1189, 0.2789, 0.7925], ["O", 0.0147, 0.4375, 0.3908], ["O", 0.0779, 0.9798, 0.0415], ["O", 0.4165, 0.1426, 0.6549], ["Ti", 0.453, 0.0202, 0.5641], ["O", 0.9348, 0.741, 0.075], ["O", 0.693, 0.3621, 0.1039], ["O", 0.7608, 0.1321, 0.5781], ["O", 0.2344, 0.8538, 0.2929], ["O", 0.832, 0.2577, 0.3571], ["O", 0.5182, 0.4827, 0.973], ["N", 0.7933, 0.8794, 0.8185], ["O", 0.064, 0.5897, 0.8445], ["O", 0.8435, 0.8234, 0.253], ["Ti", 0.7663, 0.9691, 0.1926], ["O", 0.9186, 0.7007, 0.6511], ["O", 0.3045, 0.3852, 0.6746], ["Ti", 0.2851, 0.2004, 0.7393], ["Ti", 0.6146, 0.5054, 0.5972], ["Ti", 0.5279, 0.3746, 0.1053], ["N", 0.1209, 0.088, 0.2679], ["O", 0.3961, 0.4598, 0.2015], ["O", 0.5492, 0.0874, 0.4392], ["O", 0.0263, 0.3235, 0.1465], ["O", 0.9619, 0.1444, 0.9519], ["O", 0.2622, 0.4193, 0.4399], ["Tb", 0.1591, 0.7118, 0.7113], ["Ti", 0.2161, 0.893, 0.9562], ["Ti", 0.6832, 0.8402, 0.9477], ["Ti", 0.9382, 0.1068, 0.3417], ["O", 0.6192, 0.8557, 0.399], ["N", 0.1873, 0.7668, 0.0582], ["O", 0.9988, 0.9545, 0.4102], ["O", 0.4722, 0.2238, 0.0756], ["N", 0.9001, 0.0987, 0.1752], ["N", 0.099, 0.885, 0.6063], ["O", 0.929, 0.3197, 0.6508], ["O", 0.0864, 0.5217, 0.6033], ["O", 0.4377, 0.769, 0.0809], ["Ti", 0.6936, 0.9716, 0.4843], ["Tb", 0.9306, 0.5065, 0.7292], ["Tb", 0.7343, 0.4234, 0.3069], ["Ti", 0.959, 0.8266, 0.5312], ["N", 0.4877, 0.4848, 0.4815], ["O", 0.4395, 0.9978, 0.2418], ["O", 0.6011, 0.9801, 0.6438], ["O", 0.647, 0.0901, 0.1696], ["N", 0.2924, 0.9987, 0.4657], ["O", 0.8714, 0.5427, 0.2085], ["Ti", 0.9637, 0.2274, 0.8003], ["Tb", 0.3171, 0.6521, 0.1803], ["O", 0.6562, 0.8446, 0.1326], ["O", 0.7169, 0.6627, 0.0096], ["Tb", 0.1166, 0.3307, 0.5477], ["Ti", 0.5255, 0.1509, 0.2827], ["Ti", 0.2822, 0.0355, 0.3039], ["Ti", 0.6318, 0.5842, 0.8802], ["O", 0.5636, 0.9512, 0.951], ["O", 0.4129, 0.8451, 0.5911], ["O", 0.0006, 0.7136, 0.4112], ["O", 0.7866, 0.0263, 0.3569]]}, "structure_after_r2scan": {"lattice_angstrom": [[11.266, -0.199, -0.069], [-0.199, 10.82, 0.075], [-0.069, 0.075, 11.242]], "sites_fractional": [["Ti", 0.7825, 0.691, 0.1641], ["Tb", 0.1205, 0.391, 0.9577], ["Ti", 0.5824, 0.6823, 0.411], ["O", 0.0061, 0.1761, 0.4795], ["Ti", 0.942, 0.96, 0.9057], ["O", 0.1108, 0.636, 0.2789], ["Ti", 0.7582, 0.7459, 0.6966], ["O", 0.9348, 0.0468, 0.7533], ["O", 0.7523, 0.4073, 0.5308], ["N", 0.4119, 0.6895, 0.3921], ["O", 0.9175, 0.3522, 0.8841], ["Ti", 0.0638, 0.1345, 0.1201], ["O", 0.2517, 0.0718, 0.8559], ["N", 0.6544, 0.662, 0.567], ["O", 0.2984, 0.8126, 0.8253], ["O", 0.1162, 0.5403, 0.0866], ["Ti", 0.3366, 0.1592, 0.9873], ["O", 0.3378, 0.9905, 0.043], ["Tb", 0.0539, 0.844, 0.219], ["Ti", 0.0633, 0.682, 0.9874], ["Tb", 0.8022, 0.2231, 0.0228], ["Ti", 0.125, 0.0252, 0.5163], ["N", 0.798, 0.8844, 0.5822], ["O", 0.7485, 0.1506, 0.8375], ["O", 0.8151, 0.9553, 0.0198], ["N", 0.3661, 0.6149, 0.6862], ["O", 0.7534, 0.5735, 0.775], ["Ti", 0.4902, 0.9118, 0.1071], ["Ti", 0.7527, 0.0316, 0.7298], ["O", 0.2077, 0.2238, 0.0507], ["N", 0.2147, 0.6903, 0.5064], ["Ti", 0.0784, 0.5985, 0.4406], ["N", 0.5631, 0.3224, 0.2869], ["O", 0.2805, 0.4992, 0.8972], ["Ti", 0.355, 0.5688, 0.5156], ["O", 0.0592, 0.8365, 0.872], ["Ti", 0.8447, 0.2624, 0.5221], ["O", 0.3755, 0.2743, 0.8652], ["Ti", 0.3088, 0.8146, 0.4418], ["O", 0.6729, 0.6231, 0.2822], ["Ti", 0.4159, 0.3784, 0.341], ["Ti", 0.4289, 0.7632, 0.7396], ["O", 0.3647, 0.2095, 0.3198], ["O", 0.1837, 0.1522, 0.612], ["O", 0.5493, 0.4676, 0.7485], ["N", 0.5811, 0.7308, 0.8206], ["Ti", 0.3788, 0.4485, 0.7921], ["Ti", 0.0191, 0.4755, 0.2144], ["O", 0.1209, 0.2686, 0.7966], ["O", 0.0339, 0.4348, 0.3777], ["O", 0.077, 0.9744, 0.0503], ["O", 0.414, 0.1379, 0.6621], ["Ti", 0.4571, 0.0259, 0.5653], ["O", 0.9418, 0.724, 0.0746], ["O", 0.6943, 0.3703, 0.1042], ["O", 0.7675, 0.1308, 0.5772], ["O", 0.244, 0.855, 0.2901], ["O", 0.8376, 0.2582, 0.3583], ["O", 0.5168, 0.4826, 0.9736], ["N", 0.7836, 0.8779, 0.8194], ["O", 0.0574, 0.5796, 0.8522], ["O", 0.8482, 0.8232, 0.2418], ["Ti", 0.7686, 0.9744, 0.1882], ["O", 0.9187, 0.708, 0.6727], ["O", 0.2963, 0.3671, 0.6706], ["Ti", 0.2813, 0.193, 0.7407], ["Ti", 0.6203, 0.4959, 0.5976], ["Ti", 0.5305, 0.3793, 0.1052], ["N", 0.1234, 0.0897, 0.2708], ["O", 0.3975, 0.4614, 0.199], ["O", 0.5559, 0.0914, 0.438], ["O", 0.0095, 0.3263, 0.1315], ["O", 0.9721, 0.1354, 0.9504], ["O", 0.275, 0.4426, 0.4309], ["Tb", 0.1524, 0.7092, 0.7085], ["Ti", 0.2176, 0.8988, 0.9508], ["Ti", 0.676, 0.8404, 0.9506], ["Ti", 0.9399, 0.1037, 0.3409], ["O", 0.6114, 0.8502, 0.4059], ["N", 0.1929, 0.7695, 0.0549], ["O", 0.9986, 0.9449, 0.4079], ["O", 0.468, 0.2237, 0.0814], ["N", 0.9031, 0.1013, 0.1754], ["N", 0.0935, 0.8918, 0.6099], ["O", 0.9438, 0.312, 0.6496], ["O", 0.0751, 0.5255, 0.6028], ["O", 0.4352, 0.7631, 0.1122], ["Ti", 0.6926, 0.9712, 0.4842], ["Tb", 0.922, 0.4998, 0.7302], ["Tb", 0.7349, 0.4251, 0.3149], ["Ti", 0.9488, 0.8303, 0.5396], ["N", 0.5101, 0.4848, 0.4708], ["O", 0.4398, 0.0002, 0.2437], ["O", 0.6028, 0.985, 0.644], ["O", 0.65, 0.0927, 0.1727], ["N", 0.2939, 0.0054, 0.4626], ["O", 0.8705, 0.5372, 0.2058], ["Ti", 0.9689, 0.2157, 0.7963], ["Tb", 0.2952, 0.6475, 0.1893], ["O", 0.6552, 0.845, 0.1348], ["O", 0.7122, 0.6668, 0.0082], ["Tb", 0.1315, 0.3382, 0.5458], ["Ti", 0.5339, 0.1496, 0.2795], ["Ti", 0.2854, 0.0447, 0.3027], ["Ti", 0.6247, 0.5785, 0.8799], ["O", 0.5539, 0.9421, 0.9535], ["O", 0.4071, 0.8552, 0.5967], ["O", 0.9542, 0.6943, 0.4408], ["O", 0.789, 0.0186, 0.3561]]}, "run_times": ["r²SCAN and HSE06 on the channel's crystal in our DFT code (8 atoms): 8 s on 16 vCPUs (Intel Xeon).", "melt, quench and vibrations of the glass with PET-MAD, 6 runs (109 atoms): 2,028 to 2,793 s each on 4 vCPUs (AMD EPYC).", "r²SCAN relaxation of the glass in our DFT code, 6 runs (109 atoms): 340 to 1,293 s each on 16 vCPUs (Intel Xeon).", "levels of the glass in our DFT code, once with HSE06 and twice with dielectric-dependent PBE0, 6 runs (109 atoms): 410 to 664 s each on 16 vCPUs (Intel Xeon).", "melt and quench of the insulator on the channel with PET-MAD, 10 runs (277 atoms): 1,027 to 2,147 s each on 16 vCPUs (AMD EPYC).", "r²SCAN relaxation of the stack in our DFT code, 10 runs (373 atoms): 274 to 727 s each on 16 vCPUs (Intel Xeon)."]}